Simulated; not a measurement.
{"formula": "Li3NbO4", "space_group": "I-43m", "property": "point defect", "of": {"defect": "N on O's site", "site": ["O", "8c", 0.1134, 0.1134, 0.1134]}, "method": {"name": "r²SCAN supercell at one k-point, searched from several starting structures in PBEsol, relaxed in VASP, given its energies by single points in our DFT code, corrected for its size, and set against HSE06's band edges, with VASP's changes of energy in a larger supercell of 256 atoms", "program": "VASP 6.6.1 for the supercells' structures, with our DFT code for their energies, our DFT code for the band edges and the permittivity, and pydefect 0.10.1 for the correction", "known_error": "Twenty-four acceptors' levels were 0.26 eV from measured ones on average, and mostly too deep; formation energies were 0.5 eV off for Schottky and Frenkel pairs, nearly all in halides, and a like calculation of neutral oxygen vacancies was 0.8 eV off; those tests had no larger supercell, with which 21 acceptors' error fell from 0.22 to 0.16 eV. All those tests but the oxygen vacancies' had VASP's energies for the supercells, and not our DFT code's. The cells weren't relaxed again in our DFT code, which would usually change the energies only slightly. A capture's relaxation and emission peak are more sensitive to that."}, "notes": ["The remaining notes are on the crystal's structure and ground state.", "In a wide-gap oxide of Ti, V, Nb, Ta, Mo or W, the gap in r²SCAN is typically 0 to 15% below the measured edge of absorption, by our tests."], "caution": "Some of these results are doubtful; see the notes after them.", "structure": {"cell": {"a": 8.397}, "sites": [["Li", "24g", 0.1211, 0.1211, 0.3937], ["Nb", "8c", 0.3594, 0.3594, 0.3594], ["O", "8c", 0.1134, 0.1134, 0.1134], ["O", "24g", 0.123, 0.123, 0.6372]], "relaxed_in": "r²SCAN", "starting_structure": "a measured one from the Crystallography Open Database"}, "values": {"host_band_gap_eV": 5.51, "stable_charges": [3, 2, 0, -1], "further_charges_may_be_stable": true, "transition_levels": [{"charges": "+3/+2", "above_valence_band_eV": 1.51, "below_conduction_band_eV": 4.0}, {"charges": "+2/0", "above_valence_band_eV": 1.68, "below_conduction_band_eV": 3.84}, {"charges": "0/-1", "above_valence_band_eV": 2.06, "below_conduction_band_eV": 3.46}], "formation_energy_with_fermi_level_at_valence_band_top_eV": {"+3": -2.45, "+2": -0.94, "+1": 0.95, "0": 2.41, "-1": 4.47}, "formation_energy_with_fermi_level_in_mid_gap_eV": 1.71, "growth_for_these_energies": {"favours_the_defect": "most", "chemical_potentials_from_elements_at_0_K_eV": {"N": -1.03, "O": -3.96}, "in_equilibrium_with": ["N₂ gas at 1000 K and 1 bar", "solid Li₈Nb₂O₉ from the Materials Project", "solid LiNb₃N₄ from our own calculations"]}, "unpaired_electrons": {"+3": 0, "+2": 1, "0": 1, "-1": 0}, "capture_of_a_carrier": {"charge_before": 0, "captures": "electron", "zero_phonon_line_eV": 3.46, "relaxation_energy_eV": 1.15, "mean_phonon_energy_meV": 64, "huang_rhys_factor": 17.9, "classical_barrier_to_nonradiative_capture_eV": 1.15, "emission_peak_if_radiative_eV": 2.31, "emission_width_at_300_K_eV": 0.7}}, "ground_state": {"method": "r²SCAN", "program": "our DFT code", "energy_above_hull_meV_per_atom": 0, "magnetic_order": "none"}, "notes_on_the_results": {"notes": ["Charges from +3 to −1 were calculated, in a supercell of 128 atoms whose images lie 11.9 Å apart. There, at one mean-value k-point, away from Γ, VASP relaxed 69 defect structures with PBEsol, and then, with r²SCAN, the best at each charge that the defect held. A relaxation stops, often at its first step in the second functional, once it is predicted to gain under 4 meV more in the first or 8 meV in the second, and that gain is counted. One that runs out of steps may have up to 50 meV left. The size correction (after Kumagai and Oba) uses a static permittivity of 17.3. Each of two sites of O had its own search through the charges. The numbers here are for the site O1, on which the defect costs least in r²SCAN, to within 0.05 eV, at a charge of 0.", "Aligned by the mean electrostatic potential, HSE06's valence-band top lies 0.73 eV below r²SCAN's, and its conduction-band bottom 0.32 eV above r²SCAN's, whose gap is 4.47 eV with the supercell's settings. Unless it is said below, a deep level stays put while those edges move, so its depth changes by that edge's shift.", "The formation energies and levels are from single points in our DFT code with r²SCAN, at the same k-point, on the structures that VASP relaxed: the perfect cell's and the defect's at charges of +3, +2, +1, 0 and −1. The elements' energies are our DFT code's too, as the chemical potentials are. The structures, the spins, the orbitals that decide which states count, the changes in the larger supercell and the relaxation that follows a capture are VASP's. So are r²SCAN's own gap and band edges above, and the energy by which the perfect crystal traps a carrier, which therefore compares only roughly with the energies here. Any other structure's energy is VASP's, plus the two codes' difference at the nearest of those charges.", "With r²SCAN, VASP also relaxed the states that are stable or nearly so in a larger supercell, of 256 atoms whose images lie 14.5 Å apart, and corrected them likewise. That changed their energies by −0.15 eV at +3, −0.05 eV at +2, −0.01 eV at +1, +0.01 eV at 0 and +0.01 eV at −1. The results include those changes, while the structures, the relaxation that follows a capture and any other state's energy are the first cell's. Counting from the valence-band top, the first cell alone gave (+3/+2) at 1.41 eV; (+2/0) at 1.65 eV; (0/−1) at 2.05 eV. A still larger cell might move (+3/+2) by up to as much again, either way.", "The level (+2/0) takes more than one electron at once (negative U), and there the charge +1 lies 0.21 eV higher.", "At a charge of −1, it has 3 Nb at 2.10 Å and 3 Li at 2.31 Å, where O had 3 Nb at 2.16 Å and 3 Li at 2.36 Å. At a charge of 0, with one unpaired electron and 62% of the atoms' spin on one N, it has 3 Nb at 2.18 Å and 3 Li at 2.40 Å, where O had 3 Nb at 2.16 Å and 3 Li at 2.36 Å. At a charge of +2, with one unpaired electron and 60% of the atoms' spin on one N, it has 1 O at 1.40 Å, 2 Li at 2.04 to 2.52 Å and 1 Nb at 2.14 Å, where O had 3 Nb at 2.16 Å and 3 Li at 2.36 Å (of which 1 Li is now 2.88 Å away and 2 Nb are now 2.37 to 3.05 Å away), and lies 0.8 Å off the site, and one O atom has moved 0.8 Å towards the defect's site. At a charge of +3, it has 2 O at 1.42 to 1.48 Å, 2 Nb at 2.02 to 2.19 Å and 1 Li at 2.49 Å, where O had 3 Nb at 2.16 Å and 3 Li at 2.36 Å (of which 2 Li are now 3.45 to 3.73 Å away and 1 Nb is now 3.22 Å away), and lies 1.4 Å off the site, and one Nb atom has moved 0.7 Å away from the defect's site.", "At a charge of 0 the defect can capture an electron from the conduction-band bottom, which frees 3.46 eV. The atoms then move, by 1.9 amu^½ Å in mass-weighted distance, and give 1.15 eV to phonons, so the emission peaks at 2.31 eV. Of that relaxation, 0.40 eV is the correction for the cell's size, mostly for the ions' polarisation beyond it. The motion and its forces are only those within the cell. By the forces that set off that motion, the phonons' mean energy is 64 meV, and so the Huang–Rhys factor is 18. That makes the band 0.64 eV wide at half its height in the cold, and 0.70 eV at 300 K. The two states' parabolas cross 1.2 eV up, which is the classical barrier to capture without light. Any error in HSE06's gap passes into these energies. Stiff modes rule the phonons' mean energy, so the Huang–Rhys factor is a lower bound. The electron is taken from its band's edge, though by this method it first traps itself in this crystal, by 0.64 eV, which would lower the zero-phonon line by as much. In our tests in GaN, this method's emission peaks were 0.15 to 0.9 eV too low.", "At a charge of +3 at least one starting structure didn't settle, or rearranged the whole cell, and is left out.", "The levels on the other site are only for information, and are from r²SCAN's energies in the first supercell, counted from HSE06's valence-band top. On O2 it costs 0.46 eV more in mid-gap, and has (+3/+2) at 1.49 eV; (+2/0) at 2.11 eV; (0/−1) at 2.21 eV.", "N₂ and O₂ are taken as no richer than at 1000 K and 1 bar, and all else is at 0 K. With the Fermi level less than 0.82 eV above the valence-band top, or less than 1.04 eV below the conduction-band bottom, its energy is below zero, so it would form until it had pushed the Fermi level back.", "No charge more positive than +3 was calculated, though it may reach one, so a level may be missing, and the formation energy too high. Only the nearest neighbours are listed, so longer bonds may be left out. An element's sites are numbered in the order in which the structure lists them. In such a compound of Nb, HSE06's gap may be too wide as well as too narrow, and the levels' depths err with it. The edges' error also passes into the formation energies of charged states, and of those with a shallow or localised carrier."]}, "run_times": {"this_property": ["Our DFT code, r²SCAN single point, 7 runs: from 11 s (32 atoms, 32 k-points) to 3.0 min (128 atoms, 1 k-point, spin-polarised, charged cell) on 4 vCPUs, summing to 10 min.", "Our DFT code, HSE06 single point with band energies (32 atoms, 3×3×3 k-mesh, bands at 3 k-points): 59 s on 16 vCPUs (AMD EPYC).", "Our DFT code, r²SCAN single point with band energies (32 atoms, 4×4×4 k-mesh, bands at 4 k-points): 7 s on 4 vCPUs (AMD EPYC).", "Our DFT code, r²SCAN DFPT Γ-point phonons, permittivity and Born charges with their ground state (32 atoms, 32 k-points, further k-points of its own for the field's response): 29 s on 16 vCPUs (AMD EPYC).", "pydefect, finite-size charge corrections, 75 runs: 2 to 4 s each on 4 vCPUs (AMD EPYC), summing to 3.0 min.", "Its runs, timed or not, include those on the perfect crystal, and any on an element, but not those behind its hull of competing phases."]}}